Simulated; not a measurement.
{"formula": "SrGdAl3O7", "space_group": "Cmm2", "property": "electric field gradients and quadrupole couplings", "method": {"name": "r²SCAN", "program": "dft", "known_error": "In our tests on 74 crystals, none a known magnet or with a U, 83 quadrupole couplings lay typically 10% from the measured ones, but small ones can be far off, and in four salts with nearly degenerate d orbitals Fe's Mössbauer splittings were mostly 1.6 to 3 times too large."}, "notes": ["The gradients are for atoms at rest. Vzz is the tensor's principal value of largest size. A coupling is the size of eQVzz/h, for the isotope's tabulated quadrupole moment Q (Stone, IAEA, INDC(NDS)-0833, 2021). A site's number counts its element's sites in the structure's order.", "Spin–orbit coupling is left out, which can move the gradients at and beside Gd. In our tests it moved some heavy elements' by next to nothing, and Bi's in Bi₂Se₃ by over half.", "The gradient at Gd is less sure than the known error says: in our tests on three metals, Gd's was 0.4 to 1.6 times the measured one.", "The gradients are those of the magnetic state, whose order, uneven filling of the orbitals or slight distortion can give a site a gradient or an asymmetry that the structure's symmetry forbids. Where it makes a site's atoms differ, the largest is given. An NQR line leaves out the hyperfine field of that order, which would split it.", "The remaining notes are on the crystal's structure and ground state.", "The gap in r²SCAN is typically 20 to 30% too narrow, by our tests.", "r²SCAN can choose the wrong magnetic order, or give one to a crystal that really has none."], "caution": "Some of these results are doubtful; see the notes after them.", "values": {"sites": {"Sr": {"Vzz_1e21_V_per_m2": -7.29, "asymmetry": 0.43, "isotope": "87Sr", "quadrupole_coupling_size_MHz": 53.8, "highest_NQR_line_MHz": 8.83}, "Gd": {"Vzz_1e21_V_per_m2": -26.2, "asymmetry": 0.33, "isotope": "155Gd", "quadrupole_coupling_size_MHz": 804, "highest_NQR_line_MHz": 410}, "Al1": {"Vzz_1e21_V_per_m2": -1.12, "asymmetry": 0.0, "Vzz_axis": "at 41° to its shortest bond (to O)", "isotope": "27Al", "quadrupole_coupling_size_MHz": 3.99, "highest_NQR_line_MHz": 1.2}, "Al2": {"Vzz_1e21_V_per_m2": -1.91, "asymmetry": 0.55, "Vzz_axis": "towards a neighbouring O", "isotope": "27Al", "quadrupole_coupling_size_MHz": 6.78, "highest_NQR_line_MHz": 1.93}, "Al3": {"Vzz_1e21_V_per_m2": -1.7, "asymmetry": 0.84, "Vzz_axis": "towards a neighbouring O", "isotope": "27Al", "quadrupole_coupling_size_MHz": 6.03, "highest_NQR_line_MHz": 1.64}, "O1": {"Vzz_1e21_V_per_m2": 1.78, "asymmetry": 0.29, "isotope": "17O", "quadrupole_coupling_size_MHz": 1.1, "highest_NQR_line_MHz": 0.326}, "O2": {"Vzz_1e21_V_per_m2": -0.65, "asymmetry": 0.71, "isotope": "17O", "quadrupole_coupling_size_MHz": 0.4, "highest_NQR_line_MHz": 0.111}, "O3": {"Vzz_1e21_V_per_m2": 1.21, "asymmetry": 0.99, "isotope": "17O", "quadrupole_coupling_size_MHz": 0.751, "highest_NQR_line_MHz": 0.199}, "O4": {"Vzz_1e21_V_per_m2": 1.84, "asymmetry": 0.89, "isotope": "17O", "quadrupole_coupling_size_MHz": 1.14, "highest_NQR_line_MHz": 0.306}, "O5": {"Vzz_1e21_V_per_m2": -2.11, "asymmetry": 0.07, "isotope": "17O", "quadrupole_coupling_size_MHz": 1.31, "highest_NQR_line_MHz": 0.392}, "O6": {"Vzz_1e21_V_per_m2": -2.08, "asymmetry": 0.73, "isotope": "17O", "quadrupole_coupling_size_MHz": 1.29, "highest_NQR_line_MHz": 0.356}}}, "structure": {"cell": {"a": 10.979, "b": 11.11, "c": 5.143}, "sites": [["Sr", "4e", 0, 0.1612, 0], ["Gd", "4d", 0.3395, 0, 0.0239], ["Al", "4c", 0.25, 0.25, 0.5025], ["Al", "4d", 0.1481, 0, 0.4699], ["Al", "4e", 0, 0.3594, 0.5489], ["O", "2a", 0, 0, 0.3545], ["O", "2b", 0, 0.5, 0.7067], ["O", "4d", 0.159, 0, 0.8043], ["O", "4e", 0, 0.3724, 0.2116], ["O", "8f", 0.1258, 0.2905, 0.6956], ["O", "8f", 0.2185, 0.1226, 0.307]], "relaxed_in": "r²SCAN", "starting_structure": "a guess, made by putting other elements into another crystal's structure, and relaxing or resizing it with learned potentials"}, "ground_state": {"method": "r²SCAN", "program": "dft", "energy_above_hull_meV_per_atom": 11, "magnetic_order": "antiferromagnetic", "kind_of_order_is_decided_in_this_method": false}, "notes_on_the_results": {"notes": ["By Löwdin's projections, Al1's p orbital along the axis of Vzz holds 0.41 electrons, and the two across it 0.40 each on average; Al2's p orbital along the axis of Vzz holds 0.44 electrons, and the two across it 0.41 each on average; Al3's p orbital along the axis of Vzz holds 0.44 electrons, and the two across it 0.41 each on average. These counts move charge from anions to cations, so they compare only between sites with like neighbours, and to about 0.03 electron. In our tests an imbalance of under 0.2 electron followed the gradient poorly.", "Where the asymmetry is near 1, Vzz's sign and axis say little.", "The remaining notes are on the crystal's structure and ground state.", "The magnetic order is undecided, since the lowest states are too close to rank with confidence."]}, "run_times": {"this_property": ["r²SCAN single point with electric field gradients (24 atoms, 128 k-points, spin-polarised): 85 s on 16 vCPUs (Intel Xeon).", "r²SCAN single point (24 atoms, 128 k-points, spin-polarised): 1.7 min on 16 vCPUs (Intel Xeon).", "Together these used 49 vCPU-minutes."]}}